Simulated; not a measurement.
{"formula": "In2NpBr4F2", "space_group": "C2/m", "property": "Mössbauer parameters", "of": {"nucleus": "237Np"}, "method": {"name": "r²SCAN+rVV10", "program": "dft", "known_error": "In our tests its isomer shifts missed 6 measured ones by 6 mm/s on average, of a range of 92."}, "notes": ["The parameters are for atoms at rest. They are calculated with harder PAW data than usual. Velocities are for the γ ray of 59.54 keV. The coupling is eQVzz, for the ground level's tabulated quadrupole moment Q of +3886 mb (Stone, IAEA, INDC(NDS)-0833, 2021).", "The isomer shift is against NpAl₂, from the density at the nucleus by a straight line that is fitted to the measured shifts of 6 sites. So few sites, of which only one is in a metal, make the known error itself unsure. The one of Np(VI) was missed by 16 mm/s when it was left out of the fit. We haven't compared this nucleus's calculated couplings with measured ones.", "Spin–orbit coupling is left out, which can move the gradients at and beside In and Np. In our tests it moved some heavy elements' by next to nothing, and Bi's in Bi₂Se₃ by over half.", "The gradients are those of the magnetic state, whose order, uneven filling of the orbitals or slight distortion can give a site a gradient or an asymmetry that the structure's symmetry forbids.", "The remaining notes are on the crystal's structure and ground state.", "A partly filled 5f shell has several states in r²SCAN, and a calculation can end in one that is up to 0.1 eV per atom above the lowest, with another gap and another ranking of the magnetic orders.", "The ground state's moments on neptunium are the spins alone, without the orbital moments that spin–orbit coupling brings. The real moments on neptunium, and their order, may be quite different, or they may vanish.", "r²SCAN puts the filled 5f levels of neptunium too high and the empty ones too low, so the real gap may be much wider than r²SCAN's, as it was by 1.5 to 2 eV in our tests of three dioxides.", "r²SCAN+rVV10 can choose the wrong magnetic order, or give one to a crystal that really has none."], "caution": "The crystal's structure or ground state is in some doubt; see the notes after the results.", "structure": {"cell": {"a": 11.675, "b": 7.744, "c": 5.719, "beta": 100.49}, "sites": [["In", "4i", 0.3082, 0, 0.6642], ["Np", "2a", 0, 0, 0], ["Br", "8j", 0.1122, 0.2557, 0.7812], ["F", "4i", 0.1414, 0, 0.2871]], "relaxed_in": "r²SCAN+rVV10", "starting_structure": "a calculated one from the Alexandria database"}, "values": {"sites": {"Np": {"isomer_shift_mm_per_s": -5, "quadrupole_coupling_mm_per_s": null}}}, "ground_state": {"method": "r²SCAN+rVV10", "program": "dft", "energy_above_hull_meV_per_atom": 176, "magnetic_order": "ferromagnetic", "kind_of_order_is_decided_in_this_method": false}, "notes_on_the_results": {"notes": ["At Np the calculation gives a quadrupole coupling eQVzz of −87.71 mm/s, from Vzz = −44.8 towards a neighbouring F and η = 0.05, with Vzz in 10²¹ V/m².", "No quadrupole coupling is given as a value, since the f shell may be partly filled, and this calculation can't be relied on for which of its orbitals are filled.", "No hyperfine field is given, since at Np it usually comes mostly from the 5f electrons' orbital moment, which needs spin–orbit coupling.", "The remaining notes are on the crystal's structure and ground state.", "The crystal's relaxation moved far from the starting structure.", "The magnetic order is undecided, since the lowest states are too close to rank with confidence.", "The gap depends on the order: in r²SCAN+rVV10 and on the same k-points, another state, with opposed spins and no net moment, has a gap that is 0.07 eV wider."]}, "run_times": {"this_property": ["r²SCAN+rVV10 single point with electric field gradients (9 atoms, 196 k-points, spin-polarised, 800 eV cutoff): 1.8 min on 16 vCPUs (Intel Xeon)."]}}